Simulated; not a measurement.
{"formula": "SrCaFe2O5", "space_group": "Pna2_1", "property": "band gap", "method": {"name": "HSE06, without phonons or spin–orbit coupling", "program": "dft", "known_error": "In our tests on 44 magnetic insulators of 3d metals, HSE06 missed the measured gap, mostly an edge of absorption, by 0.7 eV on average, and was usually too wide."}, "notes": ["Excitations within a partly filled d shell can absorb light far below this gap.", "Coordinates of k are in the reciprocal axes of the conventional cell.", "The remaining notes are on the crystal's structure and ground state.", "r²SCAN+U can choose the wrong magnetic order, or give one to a crystal that really has none."], "values": {"band_gap_eV": 3.26, "gap_type": "indirect", "valence_top_at": "zone-boundary point k = (0, 0.5, 0)", "conduction_bottom_at": "zone-boundary point k = (0.5, 0, 0)", "least_direct_gap_eV": 3.33, "least_direct_gap_at": "zone-boundary point k = (0, 0.5, 0)", "sizes_of_the_largest_moments_within_atomic_spheres_μB": {"Fe": 3.93, "O": 0.13}}, "structure": {"cell": {"a": 5.48, "b": 5.655, "c": 15.115}, "sites": [["Sr", "4a", 0.0112, 0.017, 0], ["Ca", "4a", 0.0097, 0.0272, 0.2845], ["Fe", "4a", 0.0061, 0.5004, 0.8837], ["Fe", "4a", 0.0493, 0.5694, 0.1438], ["O", "4a", 0.0018, 0.5456, 0.5297], ["O", "4a", 0.0375, 0.5755, 0.7485], ["O", "4a", 0.1079, 0.1298, 0.6491], ["O", "4a", 0.242, 0.2501, 0.3964], ["O", "4a", 0.2452, 0.7474, 0.3733]], "relaxed_in": "r²SCAN+U (U = 2.5 eV on Fe)", "starting_structure": "a calculated one from the Open Quantum Materials Database"}, "ground_state": {"method": "r²SCAN+U", "program": "dft", "energy_above_hull_meV_per_atom": 0, "band_gap_eV": 2.26, "magnetic_order": "antiferromagnetic"}, "run_times": {"this_property": ["HSE06 single point with band energies (36 atoms, 18 k-points, bands at 6 k-points, spin-polarised): 1.8 min on 32 vCPUs (Intel Xeon)."]}}